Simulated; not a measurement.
{"formula": "LiTlNpCl6", "space_group": "P-31c", "property": "band gap", "method": {"name": "HSE06, without phonons or spin–orbit coupling", "program": "dft", "known_error": "We have no test on such magnets, and in our tests on four magnetic dioxides of actinides HSE06 missed the measured gap by 0.3 eV on average."}, "notes": ["The least direct gap is taken within one spin.", "HSE06's band edges were sought on its k-mesh, at points where the ground state's bands lie at or near their edges, and where its own levels pointed to a narrower gap. So a place that symmetry doesn't fix is usually taken from those bands, and is only rough.", "Spin–orbit coupling, which is left out, splits a partly filled f shell, and may change this gap markedly.", "Coordinates of k are in the reciprocal axes of the conventional cell.", "The remaining notes are on the crystal's structure and ground state.", "A partly filled 5f shell has several states in r²SCAN, and a calculation can end in one that is up to 0.1 eV per atom above the lowest, with another gap and another ranking of the magnetic orders.", "The ground state's moments on neptunium are the spins alone, without the orbital moments that spin–orbit coupling brings. The real moments on neptunium, and their order, may be quite different, or they may vanish.", "r²SCAN puts the filled 5f levels of neptunium too high and the empty ones too low, so the real gap may be much wider than r²SCAN's, as it was by 1.5 to 2 eV in our tests of three dioxides.", "r²SCAN+rVV10 can choose the wrong magnetic order, or give one to a crystal that really has none."], "caution": "Some of these results are doubtful; see the notes after them.", "structure": {"cell": {"a": 6.699, "c": 13.656}, "sites": [["Li", "2c", "1/3", "2/3", 0.25], ["Tl", "2b", 0, 0, 0], ["Np", "2d", "2/3", "1/3", 0.25], ["Cl", "12i", -0.0049, 0.3671, 0.6413]], "relaxed_in": "r²SCAN+rVV10", "starting_structure": "a calculated one from the Alexandria database"}, "values": {"band_gap_eV": 2.96, "gap_type": "between opposite spins", "valence_top_at": "Γ", "conduction_bottom_at": "M", "least_direct_gap_eV": 3.06, "least_direct_gap_at": "near k = (0.33, 0.33, 0.44)", "band_gap_with_spin_orbit_eV": null}, "ground_state": {"method": "r²SCAN+rVV10", "program": "dft", "energy_above_hull_meV_per_atom": 16, "band_gap_eV": 1.73, "band_gap_with_spin_orbit_eV": 1.55, "magnetic_order": "ferromagnetic", "kind_of_order_is_decided_in_this_method": false}, "notes_on_the_results": {"notes": ["The valence top is in the minority spin, and the conduction bottom in the other.", "HSE06's state is the lower of two that were found with the d or f orbitals filled differently, by 17 meV per atom.", "HSE06 with spin–orbit coupling isn't set up here for magnets. The change that the coupling makes in r²SCAN+rVV10 would leave a gap of 2.78 eV, but what it does to this partly filled shell there needn't hold in HSE06.", "The remaining notes are on the crystal's structure and ground state.", "The magnetic order is undecided, since the lowest states are too close to rank with confidence.", "The gap depends on the order: in r²SCAN+rVV10 and on the same k-points, another state, with opposed spins and no net moment, has a gap that is 0.06 eV wider."]}, "run_times": {"this_property": ["HSE06 single point with band energies (18 atoms, 18 k-points, bands at 4 k-points, spin-polarised): 12 min on 16 vCPUs (Intel Xeon).", "HSE06 single point with band energies (18 atoms, 18 k-points, bands at 4 k-points, spin-polarised): 3.4 min on 32 vCPUs (Intel Xeon).", "PBEsol+U single point, 7 runs (18 atoms, 12 k-points, spin-polarised): 23 s to 5.1 min each on 4 vCPUs (Intel Xeon), summing to 19 min.", "PBEsol+U search for the lowest filling of the orbitals (18 atoms, 12 k-points, spin-polarised, light settings): 7.8 min on 4 vCPUs (Intel Xeon).", "Together these used 6.8 vCPU-hours."]}}